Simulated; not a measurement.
{"formula": "Fe2MnGa", "space_group": "Fm-3m", "property": "relaxed structure and ground state", "method": {"name": "rVV10", "program": "VASP 6.6.1", "in_general": "The crystal is relaxed with density functional theory in VASP, a plane-wave PAW code, using rVV10, a nonlocal van der Waals functional, with spin. DFT starts from a learned potential's guess (PET-MAD or PET-OMat) where that lies near the starting structure, and from the starting structure too where the guess goes far. A few collinear magnetic orders are tried wherever a moment survives, and the relaxation keeps the starting symmetry unless such an order lowers it. All this is at 0 K, for perfectly ordered crystals, without zero-point energy, spin–orbit coupling or a Hubbard U. VASP gives the energies, forces and stresses, and our own optimiser moves the atoms and the cell, with the stress corrected for the finite cutoff.", "caveats": ["This functional's exchange is a GGA's, which makes a magnetic insulator's gap far too narrow, or closes it. In our test rev-vdW-DF2 gave NiCl₂ 1.0 eV, where HSE06 gave 4.2."]}, "notes": ["This functional's exchange is a GGA's, which makes a magnetic insulator's gap far too narrow, or closes it. In our test rev-vdW-DF2 gave NiCl₂ 1.0 eV, where HSE06 gave 4.2."], "structure": {"cell": {"a": 5.713}, "sites": [["Fe", "8c", 0.25, 0.25, 0.25], ["Mn", "4a", 0, 0, 0], ["Ga", "4b", 0.5, 0.5, 0.5]], "relaxed_in": "rVV10", "starting_structure": "a calculated one from the Materials Project", "before_relaxation": {"space_group": "Fm-3m", "cell": {"a": 5.693}, "sites": [["Fe", "8c", 0.25, 0.25, 0.25], ["Mn", "4a", 0, 0, 0], ["Ga", "4b", 0.5, 0.5, 0.5]]}}, "values": {"volume_Å3_per_atom": 11.66, "density_g_per_cm3": 8.42, "formation_energy_eV_per_atom": -0.063, "band_gap_eV": 0.0, "magnetic_order": "antiferromagnetic", "net_spin_moment_μB_per_formula_unit": 0.0, "largest_atomic_spin_moment_μB": 2.17}, "notes_on_the_results": {"notes": ["Relaxed Fe₂MnGa: space group Fm-3m, 4 atoms in the primitive cell, 11.66 Å³ per atom, 8.42 g/cm³", "Neighbours: Fe has 4 Mn at 2.47 Å, 4 Ga at 2.47 Å and 6 Fe at 2.86 Å. Mn has 8 Fe at 2.47 Å and 6 Ga at 2.86 Å. Ga has 8 Fe at 2.47 Å and 6 Mn at 2.86 Å.", "Formation energy: −0.063 eV per atom, from ferromagnetic bcc Fe (space group Im-3m), antiferromagnetic γ-Mn (space group I4/mmm, not its usual form) and α-Ga (space group Cmce).", "Magnetism: antiferromagnetic, with no net moment. Spins are opposed in 2/3 of the Mn–Mn pairs at 4.04 Å and in 1/3 at 5.71 Å. The moments within atomic spheres, whose radii are about 0.4 of each atom's shortest bond and so grow with it, are Mn ±2.17 μB.", "This is the lowest state found from 14 collinear starts. On the structure relaxed from parallel spins, rougher runs with fewer k-points give the states these energies in meV per Mn, by the share of Mn–Mn pairs that are opposed: this order (2/3 at 4.04 Å and 1/3 at 5.71 Å), −26; 2/3 at 4.04 Å and none at 5.71 Å, −24; half at 4.04 Å and all at 5.71 Å, −22; parallel, 0. With the full k-points, and relaxed only where that promised a gain, this state lies 25 meV per Mn below parallel spins. Relaxing this order promised next to no gain, so its structure is the one to which the parallel start relaxed. The list leaves out the state without moments, which lies at +683.", "Band gap (rVV10): none, or under 0.05 eV, as the valence and conduction bands touch or nearly do. The density of states at the Fermi level, averaged over about 0.1 eV, is 0.16 per eV per atom."]}, "run_times": {"this_calculation": ["The learned potential PET-OMat, first guess at the structure, which DFT may not use (4 atoms): 9 s on 4 vCPUs (AMD EPYC).", "VASP, rVV10 single point, 17 runs: from 30 s (4 atoms, 8×8×8 k-mesh, light settings) to 6.1 min (4 atoms, 5×5×5 k-mesh, spin-polarised, light settings) on 16 vCPUs, summing to 42 min.", "VASP, rVV10 single point, 2 runs (16 atoms, spin-polarised): 3.1 min (128 k-points, light settings) and 14 min (864 k-points) on 32 vCPUs.", "The learned potential PET-OMat, finite-difference Hessian to precondition DFT's relaxation, 5 runs: from 7 s (8 atoms) to 10 s (4 atoms) on 4 vCPUs (Intel Xeon), summing to 40 s.", "VASP, rVV10 relaxation, 5 runs (spin-polarised): from 68 s (4 atoms, 432 k-points, 2 steps) to 20 min (8 atoms, 196 k-points, 8 steps) on 16 vCPUs, summing to 34 min.", "VASP, rVV10 single point with band energies (16 atoms, 864 k-points, bands at 265 k-points, spin-polarised): 39 min on 32 vCPUs (AMD EPYC).", "Together these used 50 vCPU-hours."]}}